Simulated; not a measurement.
{"film": "amorphous In–Ga–Zn oxide (In:Ga:Zn = 1:2:1)", "defect": "one H in an oxygen vacancy", "method": "Plane-wave PAW DFT in VASP 6.6.1, with the potentials In_d, Ga_d_GW, Zn, O and H, at 450 eV, in a periodic amorphous cell of about 72 metal atoms, made self-consistent at the one k-point (¼, ¼, ¼). Each run begins with a rough one in PBEsol, which in a charged cell gives a BRMIX warning, as it starts from neutral atoms. Every run is a single point at a structure that r²SCAN relaxed in our DFT code, in a cell that a learned potential had quenched. A defect's structure is a minimum from a search about one site. It needn't be the lowest there, nor its charge the stable one. The cell has one defect for about 100 O, and a uniform background cancels any charge. Its O are matched to the perfect film's by the least movement, which also names any vacant site, and a distance from the defect is from the nearest of that site and its H. r²SCAN and LAK are meta-GGAs, and HSE06 is a screened hybrid. A shift is a core electron's binding energy, as XPS sees it, less its element's mean in the perfect cell. An initial-state shift has no hole, and is that of the depth of r²SCAN's 1s level, for the metals too. A shift with the hole comes from the cost in total energy of taking an electron from one atom's O 1s, In 3d, Ga 2p or Zn 2p shell and out of the cell, while the valence electrons relax, without spin, and the atoms and the other core electrons are held. That cost less the 1s level's depth is set against its mean over eight O, or two atoms of that metal, drawn at random from the perfect cell, and the difference is added to the initial-state shift. A defect's cell is aligned with the perfect one on the levels of the half of the atoms that lie furthest from the defect. The atoms described are any hydroxyl's O, the nearest metal to any H on metal and, where electrons are trapped, the nearby metal or pair of metals whose spheres gain most s electrons in r²SCAN. Beside an H, those must also match the metals that hold the electrons in our DFT code. If that leaves no O or no metal, the most changed one is added, which is that within 4 Å whose 1s level the defect moves most, up or down. In, Ga and Zn count as bonded to O within 2.65, 2.35 and 2.5 Å, and to H within 2.45, 2.2 and 2.25, and H to O within 1.3.", "film's_making": "The film is modelled by 8 cubic, periodic and stoichiometric cells of 171 atoms, with no surface and no hydrogen of their own. A learned potential cooled each from a melt, at 10 K/ps from 1,900 to 700 K, at no pressure. r²SCAN relaxed the cells to zero pressure, though a cube keeps a shear stress of about 1 GPa, and aged them: it put a vacancy (neutral, and +2) or a proton at each O, or a hydride beside each metal atom, relaxed, undid that and relaxed again, and kept any form that was over 0.04 eV lower with no O–O or metal–metal bond. A wider search can still find lower ones. A sputtered or ALD film isn't made so, and its structure may differ.", "known_errors": "An initial-state shift can have the wrong sign beside a defect: in our first 450 or so defects, r²SCAN's hole added 0.4 to 1.0 eV at a hydroxyl, and took 0.3 to 1.0 eV from a metal with trapped electrons, 0.2 ± 0.1 from a hydride's metal and 0.1 ± 0.2 from an O beside a vacancy. Beside a charged defect that was alone, with no free carriers, the shifts would be roughly 0.2 eV higher for each positive charge and lower for each negative one, which can be 100% of them, and that isn't added. The few drawn atoms leave the zero of the shifts with a hole unsure by about 0.04 eV, or 8% of a shift of 0.5 eV. In five defects' cells, a cutoff of 600 eV or four k-points moved r²SCAN's shifts by at most 0.01 eV, or 2% of their mean size. Between gases, such shifts were within about 5% of those of PySCF with all electrons, though each metal had only two or three gases. No larger cell was tried, and no second code has repeated a film.", "lab_check": "Against hydroxyls' measured O 1s shifts in eight crystalline hydroxides and oxyhydroxides, r²SCAN's were 14% (0.16 eV) off on average, mostly too small, which passes our bar of 25%. LAK's and HSE06's were 12% off. In amorphous InGaZnO₄, ZnGa₂O₄ and ZnAl₂O₄, seven separations of O 1s from a metal's line, less the same in that metal's own oxide, were 92% (0.23 eV) off in r²SCAN, which misses that bar, though the sources themselves scatter by 0.1 to 0.3 eV. The shifts of metal–metal bonds in GaSe and InSe had the right sign and were 33% too small, but are too few for a test. No shift at a vacancy or a hydride was checked.", "series": "XPS shifts: single H atoms in oxygen vacancies in amorphous In–Ga–Zn oxide (In:Ga:Zn = 1:2:1)", "cell": {"name": "cell 2, site 98", "atoms_with_no_defect": "In18 Ga36 Zn18 O99", "side_Å": 12.88, "film's_density_g/cm³": 5.66}, "charge": "−1", "hydrogen_is": "H on metal", "metals_about_the_vacant_site_in_the_perfect_film": "InGaZn", "atoms_within_4_Å_of_the_defect_or_described_below,_by_their_numbers_in_this_cell,_xyz_in_Å": "the vacant site: 0.13 0.26 -0.52; H 170: 0.00 0.00 0.00; Ga 20: -1.39 -0.59 -0.38; In 15: 1.70 -1.12 -0.88; O 95: 1.63 0.75 -2.43; O 87: 1.35 1.24 1.67; O 144: -1.42 -0.67 -2.23; Zn 67: -0.17 0.83 -2.96; O 163: -1.53 -2.29 0.32; O 82: -2.66 0.78 -0.13; Ga 49: 0.94 2.81 0.72; O 99: -0.88 2.88 0.48; Ga 40: 2.85 0.34 0.94; Zn 69: -1.96 2.48 -1.09; O 145: -0.73 -1.17 2.78; O 111: 1.28 -2.80 0.70; Ga 41: -0.32 -2.73 1.73; O 106: 0.84 -2.38 -2.34; O 140: 1.92 3.29 -0.80; O 158: -1.73 1.91 -3.04; Zn 54: 2.11 2.65 -2.62; Ga 44: -0.67 -1.99 -3.40; Zn 55: -2.13 2.48 1.95; O 81: 0.22 -0.58 -4.37", "about_this_form": ["In r²SCAN this form's highest filled level lies over the conduction edge or within 0.3 eV of it, so in a larger cell the band may take its electrons.", "Its H is bonded as at charge +1, and metals nearby trap the two further electrons. Except in Ga-rich films with no In, such forms nearly always lie over their site's form at +1 in HSE06, even with the Fermi level at the conduction edge."], "atoms": [{"line": "O 1s of atom 99", "is": "the most changed O within 4 Å", "neighbours_(and_how_many_O_each_metal_has)": "Ga at 1.83 Å (4 O), Zn at 1.95 Å (4 O), Zn at 1.97 Å (4 O)", "from_the_defect_Å": 2.98, "in_the_perfect_film": "Ga at 1.84 Å (4 O), Zn at 1.94 Å (4 O), Zn at 1.97 Å (4 O)", "moved_from_there_Å": 0.09, "initial-state_shift_in_r²SCAN_eV": 0.05, "of_which_the_change_from_the_perfect_film_eV": 0.27, "shift_with_the_hole_eV": {"r²SCAN": 0.07, "LAK": 0.08, "HSE06": 0.03}}, {"line": "Ga 2p of atom 20", "is": "the nearest metal to an H on metal", "neighbours": "O at 1.84, 1.85 and 1.88 Å; H at 1.56 Å; nearest metal Ga at 3.09 Å", "from_the_defect_Å": 1.56, "in_the_perfect_film": "O at 1.82, 1.83, 1.86 and 1.87 Å; nearest metal Zn at 2.88 Å", "moved_from_there_Å": 0.16, "initial-state_shift_in_r²SCAN_eV": -0.05, "of_which_the_change_from_the_perfect_film_eV": 0.28, "shift_with_the_hole_eV": {"r²SCAN": -0.31, "LAK": -0.34, "HSE06": -0.35}}, {"line": "In 3d of atom 15", "is": "a metal with a share of the trapped electrons", "neighbours": "O at 2.11, 2.19, 2.34 and 2.43 Å; H at 2.22 Å; nearest metal Ga at 2.60 Å", "from_the_defect_Å": 2.13, "in_the_perfect_film": "O at 2.06, 2.08, 2.09, 2.21 and 2.37 Å; nearest metal Zn at 3.02 Å", "moved_from_there_Å": 0.19, "s_electrons_gained_in_r²SCAN": 0.14, "initial-state_shift_in_r²SCAN_eV": -0.01, "of_which_the_change_from_the_perfect_film_eV": 0.02, "shift_with_the_hole_eV": {"r²SCAN": -0.6, "LAK": -0.62, "HSE06": -0.69}}, {"line": "Ga 2p of atom 40", "is": "a metal with a share of the trapped electrons", "neighbours": "O at 1.86, 1.90 and 1.91 Å; nearest metal In at 2.60 Å", "from_the_defect_Å": 3.02, "in_the_perfect_film": "O at 1.79, 1.86, 1.88, 1.96 and 2.34 Å; nearest metal Zn at 2.83 Å", "moved_from_there_Å": 1.36, "s_electrons_gained_in_r²SCAN": 0.1, "initial-state_shift_in_r²SCAN_eV": -0.39, "of_which_the_change_from_the_perfect_film_eV": -0.1, "shift_with_the_hole_eV": {"r²SCAN": -1.05, "LAK": -1.17, "HSE06": -1.12}}], "other_atoms_within_4_Å": {"columns": "the atom (and its neighbours), its distance from the defect in Å, its initial-state shift in r²SCAN, and the change in that from the perfect film, in eV", "rows": ["O 95 (InZn3) 2.48 -0.34 0.26", "O 87 (InGa2) 2.48 -0.23 -0.14", "O 144 (Ga2Zn2) 2.49 -0.14 0.22", "Zn 67 (4 O, was 5 O) 2.53 0.37 0.23", "O 163 (Ga2Zn) 2.77 -0.10 0.08", "O 82 (Ga2Zn) 2.77 0.21 0.14", "Ga 49 (4 O) 2.95 -0.08 -0.15", "Zn 69 (4 O) 3.10 0.52 0.27", "O 145 (Ga3) 3.10 0.35 0.15", "O 111 (In2GaZn) 3.15 0.07 -0.18", "Ga 41 (5 O) 3.25 0.09 0.14", "O 106 (InGaZn) 3.29 -0.31 0.12", "O 140 (Ga2Zn) 3.53 0.09 -0.07", "O 158 (GaZn3) 3.54 0.47 0.14", "Zn 54 (4 O) 3.75 -0.15 0.05", "Ga 44 (5 O) 3.75 -0.20 0.09", "Zn 55 (4 O) 3.81 -0.02 0.27", "O 81 (InGaZn2) 3.95 -0.49 0.00"]}, "initial-state_shifts_in_r²SCAN_of_the_cell's_98_O": {"mean_change_from_the_perfect_film_of_the_12_within_4_Å_eV": 0.08, "greatest_eV": {"here": 0.82, "at_the_same_sites_in_the_perfect_film": 0.82}, "number_over_+0.8_eV": {"here": 1, "at_the_same_sites_in_the_perfect_film": 1}}, "rough_addition_to_the_shifts_beside_the_defect_if_it_were_alone,_with_no_background_or_free_carriers,_as_a_point_charge_in_the_film's_calculated_static_permittivity_eV": -0.22, "mean_seconds_for_one_hole_on_16_vCPUs,_with_the_last_two_starting_from_r²SCAN's_orbitals": {"the start in PBEsol": 257, "r²SCAN": 455, "LAK": 554, "HSE06": 2740}, "run_times": ["r²SCAN ground state, with core levels and field gradients, in VASP, 2 runs (171 atoms): 694 to 745 s each on 16 vCPUs (AMD EPYC).", "single points with a core hole in r²SCAN, then LAK, then HSE06, in VASP, 4 runs (171 atoms): 3,373 to 4,557 s each on 16 vCPUs (AMD EPYC, Intel Xeon).", "LAK ground state, with core levels and field gradients, in VASP (171 atoms): 852 s on 16 vCPUs (AMD EPYC).", "HSE06 ground state, with core levels and field gradients, in VASP (171 atoms): 4,470 s on 16 vCPUs (AMD EPYC)."]}